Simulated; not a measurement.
{"material": "amorphous SiO₂/largely crystalline HfO₂ with an oxide layer of 50% Ba and 50% Nb", "family": "dipole layers between amorphous silica and largely crystalline hafnia", "design": {"dopant": "Ba", "codopant": "Nb", "share": 50}, "added_cations_1e14_per_cm2": {"Ba": 3.63, "Nb": 3.63}, "method": "Learned potentials made this structure. NEP89 quenched the two films, and PET-MAD relaxed them, and then, with every mass set to 25 u, melted the middle of the stack at 5000 K, held it at 3200 K for 4.5 ps, cooled it to 1400 K in 9 ps and then to 100 K, and relaxed it. r²SCAN at 500 eV (PAW, Γ point, dipole correction) then relaxed it for up to 12 steps, towards 0.12 eV/Å. Atoms tagged 0 stayed where the potentials put them, and those tagged 2 moved as one body. The undoped stacks' and crystalline oxides' values were calculated beforehand in the DFT code, with the same PAW files. A threshold shift is the vacuum step of a blank, which is the same stack with a layer of HfO₂, less this stack's.", "check_against_measurements": "This method missed its check: for six elements, differences between mean shifts were 0.32 V off, where 0.25 was allowed and predicting no change gives 0.44. That supports a large change's direction, and not its size. The other quantities are unchecked. No measured shift was compared for Ba. No measured shift was compared for Nb.", "limits": "There is no silicon channel, gate metal or fixed charge, and the layer was put at the interface by hand. The potentials have no explicit long-range electrostatics. PET-MAD's energies favour large dipoles more than r²SCAN's do, so it probably exaggerates differences between layers. The slab's free faces can set its gap. The melt's height is fixed by an assumed volume for each oxide, which the added thickness mostly repeats.", "note": "This is one small glass. Its step scatters from glass to glass by 0.6 to 1.2 V, depending on the layer, so only the mean of many is a prediction. A state's shares are as the DFT code divides it among the atoms, and another division would give other shares.", "zero_of_the_shifts": "The blank only adds HfO₂ to HfO₂, which should shift nothing, yet its vacuum step lies 0.26 ± 0.05 V from that of the stack with no layer, for an unknown cause. So the zero of these shifts is unsure by about that much, and those from the blank were mostly more negative than the measured ones.", "threshold_shift_of_all_cells_V": {"mean": -0.804, "standard_error": 0.074, "cells": 128, "mean_from_the_stack_with_no_layer": -0.539}, "r2SCAN": {"vacuum_step_hafnia_less_silica_eV": 0.372, "slab_gap_eV": 3.489, "highest_filled_state_shares": {"O": 0.95, "Si": 0.0, "Hf": 0.05, "Nb": 0.0, "Ba": 0.0}, "lowest_empty_state_shares": {"O": 0.56, "Si": 0.19, "Hf": 0.01, "Nb": 0.22, "Ba": 0.02}, "threshold_shift_V": -1.348, "largest_force_left_eV_per_angstrom": 0.091, "dopants": {"Ba": {"effective_coordination_number": 5.07, "oxygen_bond_angstrom": 2.669, "share_of_its_oxygens_on_Si": 0.44, "share_of_its_oxygens_on_Hf": 0.31}, "Nb": {"effective_coordination_number": 4.8, "oxygen_bond_angstrom": 1.944, "share_of_its_oxygens_on_Si": 0.18, "share_of_its_oxygens_on_Hf": 0.47}}, "Si_O_Si_bridges": 44, "oxygens_on_one_Si": 8, "O_O_bonds": 0}, "structure_from_the_learned_potentials": {"cell_angstrom": [10.5, 10.5, 30.0], "elements": "O O O O O O Si O Si Si Si O O O O O Si Si Si O O O O O O Si Si Si O O O Si O O O O Si O O O O Si O O O O Si Si O O Si Si O O Si O O O O O Si Si Si Si O O O Si O O O Si O O Hf O O Hf O Hf O O O Hf O Hf O O O O Hf O Hf Hf Hf Hf O O O O O O Hf O O O Hf O Hf O O O O Hf O O Hf Hf O O O Hf O O Hf O Hf O O O Hf Hf O O O Hf Hf O O O O Hf O O O Nb Ba O O O O O Nb Ba Ba O O O O O Nb O O Ba Nb O", "tags": "1011100110110100010100100110001000010111100100001000111100111110010101012111221222212211122121112112112221111211222212122112211221112212211122211111111111111111111111", "positions_angstrom": [[7.843, 2.092, 10.402], [5.072, 6.774, 6.523], [5.802, 5.984, 9.909], [2.36, 3.376, 15.399], [10.254, 8.816, 12.364], [7.881, 7.636, 6.186], [1.552, 8.604, 6.528], [5.876, 8.536, 10.838], [4.302, 5.429, 9.792], [4.148, 9.952, 6.361], [7.976, 0.626, 11.218], [3.502, 6.458, 10.78], [2.979, 3.093, 6.43], [3.665, 0.56, 10.351], [3.766, 5.393, 8.253], [9.77, 1.144, 8.618], [4.413, 2.364, 6.662], [5.714, 9.391, 12.261], [8.202, 1.289, 9.021], [4.187, 3.999, 10.577], [1.189, 4.68, 8.012], [5.832, 3.13, 6.354], [6.037, 1.512, 17.506], [2.469, 7.542, 7.393], [9.342, 5.638, 5.465], [1.986, 6.182, 11.279], [3.179, 0.659, 11.873], [9.357, 4.074, 5.911], [6.7, 7.83, 8.377], [0.802, 9.751, 7.392], [1.123, 6.529, 9.955], [0.252, 5.694, 8.873], [4.373, 0.968, 5.813], [9.897, 6.681, 7.872], [2.63, 5.498, 5.93], [8.002, 6.918, 10.625], [3.447, 0.871, 8.815], [6.845, 0.108, 12.22], [0.566, 9.918, 10.035], [5.399, 0.29, 15.34], [9.951, 6.157, 12.145], [7.42, 2.819, 6.634], [1.883, 1.278, 8.632], [1.911, 4.584, 11.726], [0.444, 3.66, 5.823], [4.423, 2.023, 8.25], [1.805, 4.212, 6.555], [0.62, 0.262, 8.631], [4.248, 10.156, 12.556], [3.784, 10.035, 7.953], [9.432, 7.019, 6.332], [6.34, 7.835, 6.8], [3.566, 4.694, 17.361], [9.655, 4.936, 9.798], [6.615, 7.408, 9.92], [1.718, 7.14, 12.566], [8.34, 2.939, 5.225], [7.462, 1.465, 7.567], [5.225, 3.034, 15.548], [1.666, 0.163, 12.25], [3.345, 3.789, 11.977], [8.848, 5.55, 11.068], [0.135, 7.371, 12.966], [3.541, 6.37, 6.978], [8.438, 3.956, 7.309], [7.919, 10.32, 9.78], [2.795, 9.296, 5.656], [5.002, 1.559, 16.217], [5.598, 9.187, 6.236], [9.493, 0.667, 11.873], [0.24, 7.899, 5.789], [0.257, 10.14, 11.607], [7.864, 3.07, 22.756], [3.853, 2.858, 19.055], [4.972, 8.287, 19.631], [0.902, 9.669, 19.621], [7.863, 10.071, 22.757], [4.025, 1.316, 23.254], [0.868, 4.898, 17.111], [1.36, 6.566, 24.349], [7.907, 1.318, 24.714], [10.392, 6.568, 22.955], [10.391, 3.067, 22.957], [7.864, 3.082, 20.664], [2.654, 4.816, 24.725], [1.36, 3.066, 24.349], [1.338, 1.419, 20.684], [6.075, 6.622, 19.197], [8.945, 10.18, 18.966], [7.907, 4.818, 24.712], [6.614, 3.065, 24.343], [3.708, 8.488, 21.15], [9.277, 4.817, 23.241], [2.643, 3.078, 20.687], [4.867, 4.957, 19.143], [7.64, 10.028, 20.602], [0.214, 1.316, 24.77], [3.691, 6.764, 18.765], [9.642, 8.081, 17.193], [5.468, 1.315, 24.775], [3.839, 4.695, 20.972], [6.244, 9.789, 19.043], [1.36, 10.065, 24.35], [0.213, 4.817, 24.771], [2.614, 6.569, 22.768], [8.124, 5.379, 14.762], [2.204, 2.966, 17.416], [6.5, 4.573, 20.548], [5.019, 1.088, 19.152], [10.39, 10.066, 22.958], [3.741, 9.997, 19.074], [3.842, 1.272, 21.089], [5.138, 10.066, 22.962], [6.614, 6.565, 24.343], [2.654, 1.319, 24.726], [5.467, 8.315, 24.774], [7.514, 6.417, 20.68], [9.277, 1.316, 23.242], [9.028, 1.262, 21.112], [2.612, 3.07, 22.766], [7.865, 6.57, 22.756], [10.088, 4.894, 18.725], [5.597, 5.417, 15.463], [2.655, 8.318, 24.723], [4.026, 8.316, 23.252], [9.068, 8.442, 21.005], [10.062, 8.239, 19.161], [5.467, 4.816, 24.774], [7.906, 8.317, 24.711], [2.076, 8.098, 16.949], [2.518, 10.14, 20.682], [10.338, 1.191, 19.371], [0.213, 8.315, 24.771], [5.138, 3.066, 22.962], [9.166, 3.0, 19.086], [6.614, 10.065, 24.344], [9.278, 8.316, 23.241], [8.01, 2.78, 15.65], [6.564, 1.454, 20.41], [8.892, 6.524, 19.282], [5.138, 6.565, 22.96], [4.025, 4.816, 23.253], [2.612, 10.072, 22.767], [9.043, 4.777, 21.107], [10.261, 7.225, 14.508], [7.066, 4.248, 16.218], [6.268, 5.948, 13.027], [1.329, 3.796, 19.365], [4.032, 4.503, 13.248], [0.695, 1.687, 17.661], [0.881, 6.635, 18.988], [5.82, 8.376, 13.447], [8.872, 6.894, 15.908], [7.816, 10.441, 16.479], [9.781, 3.724, 13.919], [8.076, 4.488, 11.929], [3.178, 2.219, 12.296], [6.502, 8.284, 21.025], [3.528, 1.45, 16.911], [8.659, 5.275, 17.128], [2.228, 6.438, 17.527], [6.307, 4.156, 17.912], [2.906, 6.22, 15.437], [3.826, 8.845, 15.122], [3.8, 4.615, 15.261], [7.456, 7.914, 15.687]]}, "structure_after_r2SCAN": {"cell_angstrom": [10.5, 10.5, 30.0], "elements": "O O O O O O Si O Si Si Si O O O O O Si Si Si O O O O O O Si Si Si O O O Si O O O O Si O O O O Si O O O O Si Si O O Si Si O O Si O O O O O Si Si Si Si O O O Si O O O Si O O Hf O O Hf O Hf O O O Hf O Hf O O O O Hf O Hf Hf Hf Hf O O O O O O Hf O O O Hf O Hf O O O O Hf O O Hf Hf O O O Hf O O Hf O Hf O O O Hf Hf O O O Hf Hf O O O O Hf O O O Nb Ba O O O O O Nb Ba Ba O O O O O Nb O O Ba Nb O", "tags": "1011100110110100010100100110001000010111100100001000111100111110010101012111221222212211122121112112112221111211222212122112211221112212211122211111111111111111111111", "positions_angstrom": [[7.81, 2.052, 10.413], [5.072, 6.774, 6.523], [5.878, 5.951, 9.85], [2.646, 3.276, 15.385], [10.32, 8.819, 12.432], [7.881, 7.636, 6.186], [1.552, 8.604, 6.528], [5.847, 8.514, 10.848], [4.375, 5.419, 9.776], [4.148, 9.952, 6.361], [7.912, 0.557, 11.194], [3.577, 6.493, 10.701], [2.979, 3.093, 6.43], [3.66, 0.594, 10.351], [3.766, 5.393, 8.253], [9.77, 1.144, 8.618], [4.413, 2.364, 6.662], [5.619, 9.355, 12.287], [8.202, 1.289, 9.021], [4.254, 3.999, 10.566], [1.189, 4.68, 8.012], [5.832, 3.13, 6.354], [6.121, 1.155, 17.448], [2.469, 7.542, 7.393], [9.342, 5.638, 5.465], [2.084, 6.196, 11.23], [3.165, 0.718, 11.871], [9.357, 4.074, 5.911], [6.7, 7.83, 8.377], [0.802, 9.751, 7.392], [1.162, 6.507, 9.932], [0.252, 5.694, 8.873], [4.373, 0.968, 5.813], [9.897, 6.681, 7.872], [2.63, 5.498, 5.93], [8.034, 6.973, 10.608], [3.447, 0.871, 8.815], [6.787, 0.047, 12.196], [0.541, 9.899, 10.025], [5.627, 0.006, 15.241], [9.964, 6.19, 12.117], [7.42, 2.819, 6.634], [1.883, 1.278, 8.632], [2.052, 4.631, 11.762], [0.444, 3.66, 5.823], [4.423, 2.023, 8.25], [1.805, 4.212, 6.555], [0.62, 0.262, 8.631], [4.177, 10.164, 12.546], [3.784, 10.035, 7.953], [9.432, 7.019, 6.332], [6.34, 7.835, 6.8], [3.884, 4.381, 17.412], [9.661, 4.941, 9.793], [6.616, 7.406, 9.932], [1.799, 7.186, 12.477], [8.34, 2.939, 5.225], [7.462, 1.465, 7.567], [5.435, 2.765, 15.507], [1.612, 0.292, 12.199], [3.491, 3.836, 12.02], [8.851, 5.591, 11.051], [0.238, 7.335, 12.947], [3.541, 6.37, 6.978], [8.438, 3.956, 7.309], [7.902, 10.3, 9.733], [2.795, 9.296, 5.656], [5.17, 1.265, 16.107], [5.598, 9.187, 6.236], [9.432, 0.604, 11.855], [0.24, 7.899, 5.789], [0.246, 10.128, 11.601], [8.246, 2.747, 22.757], [4.036, 2.38, 18.951], [5.335, 7.981, 19.639], [1.253, 9.345, 19.642], [8.245, 9.748, 22.758], [4.407, 0.994, 23.254], [1.2, 4.65, 17.176], [1.742, 6.242, 24.349], [8.29, 0.996, 24.714], [10.774, 6.244, 22.956], [10.773, 2.744, 22.958], [8.227, 2.766, 20.676], [3.037, 4.493, 24.726], [1.742, 2.742, 24.35], [1.698, 1.078, 20.691], [6.418, 6.296, 19.194], [9.298, 9.87, 18.963], [8.289, 4.495, 24.712], [6.996, 2.742, 24.344], [4.082, 8.172, 21.147], [9.659, 4.494, 23.242], [2.967, 2.732, 20.666], [5.22, 4.665, 19.134], [8.028, 9.709, 20.615], [0.596, 0.993, 24.77], [4.036, 6.502, 18.756], [9.808, 7.744, 17.218], [5.85, 0.992, 24.775], [4.215, 4.323, 20.898], [6.613, 9.491, 19.036], [1.742, 9.742, 24.35], [0.595, 4.494, 24.772], [2.996, 6.246, 22.768], [8.512, 5.024, 14.758], [2.482, 2.67, 17.385], [6.87, 4.257, 20.544], [5.376, 0.763, 19.226], [10.772, 9.743, 22.959], [4.09, 9.687, 19.067], [4.212, 0.952, 21.092], [5.52, 9.743, 22.962], [6.996, 6.242, 24.343], [3.037, 0.996, 24.727], [5.849, 7.992, 24.775], [7.86, 6.098, 20.697], [9.66, 0.993, 23.242], [9.406, 0.944, 21.11], [2.994, 2.748, 22.767], [8.247, 6.247, 22.757], [10.401, 4.584, 18.799], [5.995, 5.114, 15.61], [3.037, 7.995, 24.724], [4.409, 7.993, 23.253], [9.453, 8.139, 21.002], [10.414, 7.919, 19.158], [5.849, 4.493, 24.775], [8.288, 7.994, 24.712], [2.146, 7.832, 17.091], [2.871, 9.814, 20.69], [10.69, 0.863, 19.378], [0.595, 7.992, 24.772], [5.52, 2.743, 22.962], [9.489, 2.674, 19.082], [6.996, 9.742, 24.344], [9.66, 7.993, 23.242], [8.237, 2.423, 15.571], [6.95, 1.136, 20.425], [9.207, 6.227, 19.292], [5.521, 6.242, 22.961], [4.407, 4.492, 23.254], [2.994, 9.749, 22.768], [9.432, 4.454, 21.08], [10.538, 7.118, 14.506], [7.415, 3.906, 16.282], [6.564, 6.059, 13.339], [1.62, 3.468, 19.4], [4.268, 4.496, 13.262], [1.003, 1.381, 17.651], [1.206, 6.302, 19.108], [5.645, 8.336, 13.466], [9.195, 6.564, 15.876], [7.948, 10.04, 16.546], [9.707, 3.272, 13.566], [8.062, 4.509, 11.863], [3.236, 2.265, 12.312], [6.873, 7.97, 21.013], [3.617, 1.121, 16.577], [8.951, 4.953, 17.152], [2.522, 6.172, 17.592], [6.623, 3.713, 17.956], [3.365, 6.1, 15.598], [3.636, 8.921, 15.208], [4.127, 4.408, 15.33], [7.784, 7.547, 15.456]]}, "run_times": ["melt and quench of 2 cells with the learned potential PET-MAD, 64 runs (166 atoms): 2,887 to 5,037 s each on 4 vCPUs (AMD EPYC, Intel Xeon).", "r²SCAN relaxation, 128 runs (166 atoms): 111 to 1,310 s each on 16 vCPUs (AMD EPYC, Intel Xeon).", "HSE06 single point, 4 runs (166 atoms): 377 to 458 s each on 16 vCPUs (AMD EPYC)."]}